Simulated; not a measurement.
{"formula": "Ca3Mn2Si4O14", "space_group": "C2/c", "property": "phonon spectrum", "method": {"name": "harmonic phonons by finite displacements in r²SCAN+U", "program": "The DFT code for the forces and phonopy 4.13 for the interpolation, with our own scripts for the force constants and sums", "known_error": "In our tests of r²SCAN on magnetic insulators, mostly with a U, the highest optical frequency at Γ, without any longitudinal shift, was typically 1% from the measured one and at worst 35% (17 crystals), and the entropy, which lacks the spins' part, up to 22% too low (4)."}, "notes": ["The force constants are from frozen waves at 6 distinct wavevectors, on a superlattice that is at least 15 Å across.", "The LO–TO splitting is from Born charges and ε∞ found by perturbation theory with PBEsol+U, on the crystal as relaxed in PBEsol+U, with a U of 3.9 eV on Mn, so the longitudinal modes and the highest frequency are less sure than the rest.", "The optical frequencies at Γ are without the shift of the longitudinal modes.", "The sums over the modes are given whether or not the crystal survives to each temperature, and leave out anharmonicity, thermal expansion and the spins' part.", "An instability between the calculated wavevectors could be missed, as could a weak one to a uniform strain.", "The Debye temperature is that of a Debye spectrum with the same mean frequency, and can lie far from the usual one, which rests on the sound waves.", "The dispersion's lines are in the reciprocal axes of the conventional cell, and run from Γ up to the wave that doubles the primitive cell. A point with * is interpolated, which is least sure for the lowest branches, and can make a real mode imaginary. At ζ = 0 the longitudinal modes have their shift for that direction. Only the lowest and the highest modes are listed, and … stands for the rest.", "Wavevectors q are in the reciprocal axes of the conventional cell.", "The remaining notes are on the crystal's structure and ground state.", "The measured crystal that matches it was made under high pressure, and may be only metastable at normal pressure.", "In our tests on oxides, the gap in r²SCAN with a U missed measured ones by 0.5 eV on average, and was about as often too wide as too narrow.", "r²SCAN+U can choose the wrong magnetic order, or give one to a crystal that really has none."], "caution": "The crystal's structure or ground state is in some doubt; see the notes after the results.", "structure": {"cell": {"a": 16.909, "b": 7.645, "c": 10.04, "beta": 123.01}, "sites": [["Ca", "4e", 0, 0.342, 0.25], ["Ca", "8f", 0.1971, 0.0331, 0.459], ["Mn", "4a", 0, 0, 0], ["Mn", "4e", 0, 0.7859, 0.25], ["Si", "8f", 0.1265, 0.3414, 0.6452], ["Si", "8f", 0.1774, 0.2878, 0.1577], ["O", "8f", 0.0519, 0.4045, 0.6873], ["O", "8f", 0.0659, 0.0385, 0.7177], ["O", "8f", 0.0873, 0.2088, 0.4974], ["O", "8f", 0.1028, 0.1608, 0.0175], ["O", "8f", 0.1666, 0.4903, 0.0924], ["O", "8f", 0.1821, 0.289, 0.321], ["O", "8f", 0.2207, 0.2739, 0.8156]], "relaxed_in": "r²SCAN+U (U = 1.7 eV on Mn)", "starting_structure": "a measured one from the Crystallography Open Database"}, "values": {"has_imaginary_modes": false, "highest_frequency_cm-1": 1081, "optical_frequencies_at_gamma_cm-1": [75, 84, 103, 116, 126, 130, 131, 138, 142, 146, 147, 152, 155, 157, 157, 166, 169, 169, 171, 173, 177, 180, 181, 187, 187, 190, 195, 198, 202, 203, 211, 214, 215, 217, 225, 226, 232, 240, 240, 240, 243, 251, 257, 259, 262, 269, 272, 274, 279, 282, 284, 289, 294, 296, 306, 311, 312, 321, 330, 330, 333, 343, 351, 356, 361, 376, 384, 385, 385, 401, 415, 416, 417, 417, 430, 431, 440, 442, 447, 451, 457, 465, 468, 482, 488, 497, 497, 502, 505, 530, 532, 545, 552, 553, 560, 567, 571, 583, 602, 622, 640, 642, 649, 664, 672, 676, 679, 722, 731, 746, 751, 883, 893, 901, 902, 903, 906, 926, 936, 964, 970, 970, 972, 974, 976, 985, 988, 990, 995, 1001, 1005, 1015, 1034, 1040, 1056], "highest_longitudinal_frequency_at_gamma_cm-1": 1076, "frequencies_at_zone_boundary_cm-1": {"q = (0, 0, 1/2)": [48, 48, 78, 78, 94, 94, 118, 118, 126, 126, 131, 131, 146, 146, 154, 154, 160, 160, 166, 166, 169, 169, 177, 177, 182, 182, 193, 193, 195, 195, 198, 198, 206, 206, 217, 217, 222, 222, 233, 233, 234, 234, 244, 244, 253, 253, 261, 261, 272, 272, 277, 277, 281, 281, 295, 295, 300, 300, 311, 311, 329, 329, 333, 333, 356, 356, 358, 358, 374, 374, 377, 377, 412, 412, 420, 420, 422, 422, 436, 436, 451, 451, 456, 456, 462, 462, 490, 490, 499, 499, 503, 503, 530, 530, 554, 554, 562, 562, 568, 568, 599, 599, 638, 638, 649, 649, 673, 673, 677, 677, 730, 730, 751, 751, 885, 885, 902, 902, 909, 909, 935, 935, 964, 964, 972, 972, 978, 978, 983, 983, 995, 995, 1015, 1015, 1022, 1022, 1075, 1075], "q = (1, 0, 1/2)": [61, 61, 81, 81, 92, 92, 116, 116, 127, 127, 134, 134, 135, 135, 140, 140, 153, 153, 155, 155, 174, 174, 180, 180, 187, 187, 193, 193, 199, 199, 206, 206, 208, 208, 216, 216, 221, 221, 238, 238, 244, 244, 250, 250, 256, 256, 262, 262, 270, 270, 273, 273, 279, 279, 293, 293, 298, 298, 316, 316, 329, 329, 343, 343, 348, 348, 352, 352, 364, 364, 393, 393, 404, 404, 411, 411, 424, 424, 436, 436, 448, 448, 457, 457, 473, 473, 488, 488, 495, 495, 520, 520, 525, 525, 546, 546, 562, 562, 576, 576, 602, 602, 636, 636, 639, 639, 668, 668, 682, 682, 730, 730, 748, 748, 883, 883, 901, 901, 911, 911, 946, 946, 970, 970, 974, 974, 979, 979, 986, 986, 989, 989, 1003, 1003, 1038, 1038, 1057, 1057], "q = (1, 0, 0)": [63, 72, 75, 79, 88, 96, 101, 105, 120, 121, 133, 136, 140, 145, 149, 152, 158, 161, 168, 171, 174, 175, 176, 180, 180, 187, 190, 194, 198, 198, 206, 207, 208, 214, 218, 223, 224, 229, 229, 233, 234, 234, 238, 244, 248, 253, 260, 263, 264, 268, 274, 284, 284, 288, 289, 299, 309, 311, 316, 318, 319, 330, 333, 339, 353, 354, 356, 356, 365, 369, 390, 392, 394, 408, 409, 412, 422, 427, 436, 436, 444, 448, 448, 456, 466, 482, 486, 493, 494, 502, 516, 521, 527, 528, 542, 544, 550, 560, 567, 571, 603, 607, 637, 643, 643, 644, 671, 672, 678, 686, 718, 738, 747, 748, 877, 886, 900, 901, 908, 916, 932, 960, 968, 971, 971, 973, 974, 981, 981, 984, 991, 998, 1006, 1015, 1026, 1035, 1044, 1081], "q = (1/2, 1/2, 0)": [65, 72, 72, 82, 92, 100, 103, 120, 121, 129, 131, 138, 139, 145, 149, 152, 154, 157, 157, 160, 164, 166, 173, 179, 184, 185, 188, 190, 199, 201, 203, 211, 219, 221, 223, 224, 231, 232, 234, 241, 241, 243, 244, 246, 249, 256, 256, 265, 266, 266, 272, 276, 280, 287, 291, 294, 296, 303, 318, 319, 324, 331, 332, 342, 344, 349, 353, 355, 364, 376, 385, 392, 392, 401, 401, 417, 418, 433, 435, 444, 447, 448, 453, 460, 469, 471, 481, 491, 503, 508, 517, 520, 524, 535, 545, 546, 561, 565, 567, 577, 583, 611, 637, 642, 644, 650, 670, 672, 678, 682, 729, 729, 741, 742, 894, 896, 903, 909, 918, 919, 924, 934, 960, 969, 971, 977, 980, 985, 987, 989, 997, 1003, 1008, 1015, 1022, 1041, 1042, 1048], "q = (1/2, 1/2, 1/2)": [65, 76, 79, 84, 91, 98, 113, 115, 118, 123, 124, 134, 138, 145, 147, 147, 151, 152, 155, 159, 162, 171, 177, 183, 186, 190, 195, 197, 200, 204, 209, 215, 217, 218, 222, 223, 226, 230, 233, 237, 240, 242, 250, 252, 253, 253, 256, 264, 265, 268, 269, 275, 282, 284, 286, 291, 294, 299, 311, 324, 327, 330, 342, 344, 345, 347, 354, 357, 362, 370, 383, 385, 394, 399, 413, 414, 422, 427, 437, 441, 446, 446, 454, 454, 466, 480, 486, 489, 496, 503, 515, 521, 528, 532, 545, 553, 559, 569, 572, 580, 592, 594, 638, 639, 644, 648, 668, 675, 676, 681, 731, 734, 739, 743, 895, 898, 903, 906, 917, 924, 924, 929, 961, 967, 971, 972, 978, 984, 989, 995, 1003, 1004, 1013, 1013, 1017, 1037, 1038, 1052]}, "dispersion_cm-1": {"(ζ, 0, 0)": {"ζ = 0": [0, 0, 0, 84, 95, 103, 121, 126, 130, 131, 138, 143, 146, 152, 153, 155, 157, "…", 1008, 1034, 1039, 1040, 1056], "ζ = 1/2*": [37, 44, 79, 81, 82, 112, 112, 115, 118, 127, 136, 137, 141, 146, 148, "…", 1012, 1030, 1034, 1041, 1071], "ζ = 1": [63, 72, 75, 79, 88, 96, 101, 105, 120, 121, 133, 136, 140, 145, 149, "…", 1015, 1026, 1035, 1044, 1081]}, "(0, ζ, 0)": {"ζ = 0": [0, 0, 0, 75, 84, 103, 116, 126, 131, 134, 138, 142, 146, 147, 154, 155, 157, "…", 1015, 1034, 1036, 1040, 1056], "ζ = 1/2*": [57, 69, 76, 86, 92, 96, 111, 118, 121, 124, 127, 141, 144, 144, 147, "…", 1017, 1021, 1041, 1041, 1049], "ζ = 1": [63, 72, 75, 79, 88, 96, 101, 105, 120, 121, 133, 136, 140, 145, 149, "…", 1015, 1026, 1035, 1044, 1081]}, "(0, 0, ζ)": {"ζ = 0": [0, 0, 0, 77, 84, 103, 120, 126, 130, 131, 138, 142, 146, 147, 152, 155, 157, "…", 1005, 1034, 1040, 1056, 1076], "ζ = 1/4*": [21, 40, 68, 75, 88, 94, 116, 124, 124, 132, 137, 138, 140, 148, 149, "…", 1009, 1030, 1030, 1065, 1077], "ζ = 1/2": [48, 48, 78, 78, 94, 94, 118, 118, 126, 126, 131, 131, 145, 145, 154, 154, 160, 160, 166, 166, 169, 169, 177, 177, 182, 182, 193, 193, 195, 195, "…", 983, 983, 995, 995, 1015, 1015, 1022, 1022, 1075, 1075]}}, "density_of_states": {"bin_width_cm-1": 100, "percent_of_modes": [4, 17, 20, 12, 12, 9, 6, 3, 1, 11, 5]}, "mean_frequency_cm-1": 452, "mean_frequency_by_element_cm-1": {"Ca": 197, "Mn": 283, "Si": 585, "O": 493}, "debye_temperature_of_the_mean_frequency_K": 868, "widest_gap_cm-1": 125, "branch_groups": [{"branches": 110, "range_cm-1": [0, 686], "kinetic_energy_percent": {"O": 60, "Ca": 16, "Si": 13, "Mn": 11}}, {"branches": 4, "range_cm-1": [718, 752], "kinetic_energy_percent": {"Si": 51, "O": 48}}, {"branches": 24, "range_cm-1": [877, 1081], "kinetic_energy_percent": {"O": 68, "Si": 32}}], "zero_point_energy_meV_per_atom": 84.1, "vibrational_free_energy_meV_per_atom": {"50 K": 84, "100 K": 83, "200 K": 76, "298 K": 62, "600 K": -12, "1000 K": -163}, "vibrational_entropy_J_per_K_mol_atoms": {"50 K": 0.8, "100 K": 3.6, "200 K": 10.3, "298 K": 16.3, "600 K": 30.1, "1000 K": 41.9}, "isochoric_heat_capacity_J_per_K_mol_atoms": {"50 K": 2.0, "100 K": 6.5, "200 K": 13.1, "298 K": 17.0, "600 K": 22.0, "1000 K": 23.8}, "isochoric_specific_heat_at_298_K_J_per_g_K": 0.69, "mean_on_site_force_constant_N_per_m": {"Ca": 111, "Mn": 340, "Si": 734, "O": 303}, "rms_displacement_along_one_axis_at_298_K_Å": {"Ca": 0.097, "Mn": 0.071, "Si": 0.071, "O": 0.091}, "rms_displacement_along_one_axis_at_0_K_Å": {"Ca": 0.051, "Mn": 0.039, "Si": 0.042, "O": 0.057}, "rms_displacement_by_axis_at_298_K_Å": {"Ca": {"a": 0.113, "b": 0.093, "c": 0.088}, "Mn": {"a": 0.068, "b": 0.075, "c": 0.068}, "Si": {"a": 0.07, "b": 0.073, "c": 0.069}, "O": {"a": 0.091, "b": 0.093, "c": 0.084}}}, "ground_state": {"method": "r²SCAN+U", "program": "dft", "energy_above_hull_meV_per_atom": 7, "magnetic_order": "ferromagnetic", "kind_of_order_is_decided_in_this_method": false}, "notes_on_the_results": {"notes": ["The zone's boundary is listed only where a wave doubles the cell. The softest mode there has 40% of its kinetic energy on O, 30% on Ca, 17% on Si and 12% on Mn. Ca moves furthest.", "The forces are those of its calculated ferromagnetic order at 0 K.", "The remaining notes are on the crystal's structure and ground state.", "The magnetic order is undecided, since the lowest states are too close to rank with confidence."]}, "run_times": {"this_property": ["r²SCAN+U single point, 324 runs (spin-polarised): from 45 s (46 atoms, 4×4×4 k-mesh) to 3.7 min (92 atoms, 32 k-points) on 16 vCPUs (AMD EPYC), summing to 13 h.", "PBEsol+U single point, 3 runs (46 atoms, spin-polarised): from 14 s (24 k-points) to 30 s (72 k-points) on 16 vCPUs (AMD EPYC), summing to 60 s.", "PBEsol+U search for the lowest filling of the orbitals (46 atoms, 9 k-points, spin-polarised, light settings): 55 s on 4 vCPUs (AMD EPYC).", "PBEsol+U relaxation (46 atoms, 24 k-points, spin-polarised, 7 steps): 27 s on 16 vCPUs (AMD EPYC).", "PBEsol+U single point with band energies, 2 runs (46 atoms, 72 k-points, spin-polarised): 27 s (bands at 27 k-points) and 64 s (bands at 47 k-points) on 16 vCPUs (AMD EPYC).", "PBEsol+U DFPT permittivity and Born charges with their ground state (46 atoms, 36 k-points, further k-points of its own for the field's response, spin-polarised): 3.2 min on 16 vCPUs (AMD EPYC).", "phonopy, phonon spectrum and thermal properties from given force constants (46 atoms): 29 s on 4 vCPUs (AMD EPYC).", "phonopy, phonon density of states from given force constants (46 atoms): 12 s on 4 vCPUs (AMD EPYC).", "phonopy, phonon dispersion from given force constants (46 atoms): 2 s on 4 vCPUs (AMD EPYC).", "Together these used 202 vCPU-hours."]}}